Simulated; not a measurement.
{"formula": "Y4Pt2Zn", "space_group": "R-3m", "property": "electric field gradients and quadrupole couplings", "method": {"name": "r²SCAN", "program": "dft", "known_error": "These runs use's own PAW data, which differ from the ground state's."}, "notes": ["The gradients are for atoms at rest. Vzz is the tensor's principal value of largest size. A coupling is the size of eQVzz/h, for the isotope's tabulated quadrupole moment Q (Stone, IAEA, INDC(NDS)-0833, 2021). A site's number counts its element's sites in the structure's order.", "Spin–orbit coupling is left out, which can move the gradients at and beside Pt. In our tests it moved some heavy elements' by next to nothing, and Bi's in Bi₂Se₃ by over half.", "We haven't compared a gradient at Pt with measurement, so the known error doesn't cover it."], "caution": "Some of these results are doubtful; see the notes after them.", "structure": {"cell": {"a": 4.91, "c": 24.081}, "sites": [["Y", "6c", 0, 0, 0.1268], ["Y", "6c", 0, 0, 0.3778], ["Pt", "6c", 0, 0, 0.2492], ["Zn", "3a", 0, 0, 0]], "relaxed_in": "r²SCAN", "starting_structure": "a calculated one from the Alexandria database"}, "values": {"sites": {"Y1": {"Vzz_1e21_V_per_m2": -4.58, "asymmetry": 0.0}, "Y2": {"Vzz_1e21_V_per_m2": 4.39, "asymmetry": 0.0}, "Pt": {"Vzz_1e21_V_per_m2": -0.43, "asymmetry": 0.0, "Vzz_axis": "along c (towards a neighbouring Y)"}, "Zn": {"Vzz_1e21_V_per_m2": 0.05, "asymmetry": 0.0, "isotope": "67Zn", "quadrupole_coupling_size_MHz": 0.162, "highest_NQR_line_MHz": 0.049}}}, "ground_state": {"method": "r²SCAN", "program": "dft", "energy_above_hull_meV_per_atom": 46, "magnetic_order": "none"}, "notes_on_the_results": {"notes": ["At Pt, a coarser mesh of k-points changes the gradient by 6%.", "By Löwdin's projections in the DFT code, Pt's d orbitals hold 8.99 electrons, and dxy + dx²−y² − (dxz + dyz)/2 − dz² is 0.00, with z along the axis of Vzz. These counts move charge from anions to cations, so they compare only between sites with like neighbours, and to about 0.03 electron. A positive imbalance makes Vzz more positive, but uneven p orbitals, which aren't counted, often outweigh it.", "The gradient at Pt is what is left of large parts that cancel.", "At Y1, Y2 and Zn, a coarser mesh of k-points may change the gradient by up to a quarter, or by 0.04 × 10²¹ V/m² where it is small."]}, "run_times": {"this_property": ["r²SCAN single point with electric field gradients (7 atoms, 2,704 k-points): 51 s on 4 vCPUs (Intel Xeon).", "r²SCAN single point with electric field gradients on a coarser k-mesh as a check (7 atoms, 1,323 k-points): 21 s on 4 vCPUs (Intel Xeon).", "r²SCAN single point (7 atoms, 500 k-points): 13 s on 4 vCPUs (AMD EPYC).", "Together these used 5.7 vCPU-minutes."]}}